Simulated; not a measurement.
{"formula": "Na3YCl6", "space_group": "P2_1/c", "property": "lattice thermal conductivity", "of": {"temperature_K": 600}, "method": {"name": "the phonons' Boltzmann equation with three-phonon, four-phonon and isotope scattering, and wave-like tunnelling between branches, on forces from r²SCAN+rVV10", "program": "The DFT code, phono3py 4.13 and FourPhonon 1.3, with our own scripts for the force constants", "known_error": "In our tests near 300 K, some in PBEsol, crystals that were too anharmonic for this method or had imaginary modes came out at 0.3 to 4 times the measured value."}, "notes": ["An element's sites are numbered in the order in which the structure lists them.", "Wavevectors q are in the reciprocal axes of the conventional cell.", "The remaining notes are on the crystal's structure and ground state.", "The gap of a halide in r²SCAN+rVV10 is typically 25 to 35% too narrow, by our tests."], "caution": "Some of these results are doubtful; see the notes after them.", "structure": {"cell": {"a": 6.705, "b": 7.228, "c": 11.946, "beta": 122.89}, "sites": [["Na", "2a", 0, 0, 0], ["Na", "4e", 0.2081, 0.0877, 0.7419], ["Y", "2d", 0.5, 0, 0.5], ["Cl", "4e", 0.1112, 0.1802, 0.4311], ["Cl", "4e", 0.2514, 0.6915, 0.4204], ["Cl", "4e", 0.4051, 0.063, 0.2575]], "relaxed_in": "r²SCAN+rVV10", "starting_structure": "a measured one from the Crystallography Open Database"}, "values": {"conductivity_W_per_m_K": null}, "ground_state": {"method": "r²SCAN+rVV10", "program": "dft", "energy_above_hull_meV_per_atom": 5, "magnetic_order": "none"}, "notes_on_the_results": {"notes": ["The conductivity isn't settled, since in displacements as large as thermal motion's at 600 K the cubic forces are 37.2% of the harmonic ones, and we trust force constants of the lattice at rest only up to 30%. The fitted force constants give no imaginary phonon.", "Its phonons' widths are on average 50.9% of their frequencies, counting none as over 100%, where we trust this perturbation theory only up to 8%. Without four-phonon scattering, whose calculated rates are unsure once they are so high, the mean width would be 27.0%. The solution itself came to 0.38 W/(m K), as a mean over directions. That and the figures below may be far off, and count as no values. In our tests, crystals that were too anharmonic mostly came out at 0.4 to 0.9 times their measured conductivities, but CuI at 4 times. The force constants were fitted to the forces in 70 randomly displaced supercells, with Born charges found by perturbation theory with r²SCAN.", "By direction, the solution came to 0.37 W/(m K) along a, 0.39 along b and 0.38 along c.", "The heat capacity is 1.68 MJ/(m³ K). In displacements as large as classical thermal motion's, the cubic forces are 37% of the harmonic ones. The strongest bonds set that figure, which says little of a loosely held atom. Over all the modes, most of which carry little heat, the phonons' widths are on average 50.9% of their frequencies, and would be 27.0% without four-phonon scattering. Four-phonon collisions make 50% of the scattering of those that carry the heat.", "Half of the heat is carried by phonons below 93 cm⁻¹, and nine tenths below 281, in a spectrum that reaches 316. Half is carried by free paths of over 0.20 nm, in modes that hold 4.9% of the heat capacity. Half is carried by phonons that are faster than 1.3 km/s, and half by those that live longer than 0.17 ps. These medians follow whichever modes still carry the heat, so more scattering can raise them.", "By frequency, in steps of 50 cm⁻¹ from zero, the shares of the heat are 39, 13, 13, 4, 11 and 18%, with 2% above 300. By branch, counted from the lowest at each wavevector, the first 6 carry 8, 16, 6, 7, 2 and 1%, and the other 54 together 60%.", "These are the 8 modes with the largest shares of the heat on this mesh of 315 wavevectors, each with its number of equivalent wavevectors, its frequency, speed and lifetime, and their joint share: branch 3 at q = (0, 0, 1/5), ×2, 26 cm⁻¹, 3.8 km/s, 1.6 ps, 4.6%; branch 4 at q = (0, 1/7, 0), ×2, 30 cm⁻¹, 4.3 km/s, 0.89 ps, 3.7%; branch 2 at q = (0, 1/7, 1/5), ×4, 22 cm⁻¹, 2.1 km/s, 1.6 ps, 2.7%; branch 1 at q = (0, 0, 1/5), ×2, 12 cm⁻¹, 2.0 km/s, 2.8 ps, 2.2%; branch 2 at q = (1/9, 1/7, −1/5), ×4, 19 cm⁻¹, 2.1 km/s, 1.2 ps, 1.8%; branch 2 at q = (1/9, 0, 0), ×2, 14 cm⁻¹, 2.1 km/s, 1.8 ps, 1.6%; branch 2 at q = (1/9, 1/7, 0), ×4, 20 cm⁻¹, 2.3 km/s, 0.76 ps, 1.4%; branch 2 at q = (1/9, 0, −1/5), ×2, 14 cm⁻¹, 2.2 km/s, 1.4 ps, 1.3%. The modes nearest Γ also stand for the longer waves that the mesh misses, so their shares, and those of the lowest frequencies, depend on the mesh. The four-phonon rates are sampled at random, so the lifetime and share of a mode that is scattered mostly that way can be far off.", "It would be 18% higher without four-phonon scattering, the same with one isotope of each element, and the same by relaxation times, which treat every collision as resisting the flow. Tunnelling between modes gives 87% of it, or 0.33 W/(m K), which is left out of the shares of the heat above. In grains of 100 nm, whose walls scatter every phonon, it is 0.38 W/(m K), or 100% as much. That includes 0.33 W/(m K) of tunnelling, which was calculated again with the walls' scattering added to the modes' widths. Of the heat in those grains, tunnelling aside, half is carried below 95 cm⁻¹ and nine tenths below 282, and the lowest three branches carry 30%. With tunnelling, the conductivity within such a grain is 0.37 W/(m K) along a, 0.39 along b and 0.38 along c. Tunnelling isn't calculated again for the mean values without four-phonon scattering and with one isotope of each element, but is held at 0.33 W/(m K).", "By the fitted force constants, the lowest optical mode at Γ is 18 cm⁻¹, with 68% of its kinetic energy on Cl (39% on Cl1 and 28% on Cl2), 20% on Na (17% on Na2) and 12% on Y; and the lowest mode of the waves that double the cell, at q = (1/2, 0, 0), is 27 cm⁻¹, with 76% of its kinetic energy on Cl (56% on Cl1 and 13% on Cl2) and 24% on Na (20% on Na2). Under 40 cm⁻¹ the fit can be off by tens of cm⁻¹, and can hide a weak instability. A mode can be low because its atoms are heavy, so these shares needn't show which atom is held most loosely.", "At 600 K its phonons are strongly damped. Heat then also shifts their frequencies, which is left out, and can change the value by a third or more.", "A separate calculation of its harmonic spectrum, by frozen waves, found no imaginary mode at its own wavevectors."]}, "run_times": {"this_property": ["Drawing of randomly displaced supercells: 2 s on 4 vCPUs (AMD EPYC).", "r²SCAN+rVV10 single point, 74 runs: from 6 s (60 atoms, 2 k-points) to 27 s (100 atoms, 6 k-points) on 16 vCPUs (AMD EPYC), summing to 15 min.", "r²SCAN DFPT permittivity and Born charges with their ground state (20 atoms, 24 k-points, further k-points of its own for the field's response): 14 s on 16 vCPUs (AMD EPYC).", "phono3py and FourPhonon, phonon Boltzmann transport with three-phonon scattering and randomly sampled four-phonon processes, after a fit of force constants to given forces (20 atoms, 315 three-phonon q-points): 4.4 min on 16 vCPUs (AMD EPYC).", "Together these used 5.3 vCPU-hours."]}}